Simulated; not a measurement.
{"formula": "MgSiN2", "space_group": "I-42d", "property": "quasiparticle band gap", "method": {"name": "G₀W₀ from r²SCAN, without phonons or spin–orbit coupling", "program": "dft", "known_error": "In our tests on 44 semiconductors without heavy atoms, none an oxide, G₀W₀ from r²SCAN missed the measured band gap by 0.15 eV on average, and was more often too wide."}, "notes": ["Excitons absorb light below this gap: by some tens of meV in a covalent semiconductor, by up to several tenths of an eV in an oxide, and by 1 to 4 eV where molecular ions or separate groups, such as NO₂⁻ or VO₄³⁻, hold them.", "The DFT code gives the quasiparticle levels, and our own scripts extrapolate them in plane waves and k-points and interpolate them onto a denser mesh of k-points.", "Coordinates of k are in the reciprocal axes of the conventional cell."], "caution": "Some of these results are doubtful; see the notes after them.", "structure": {"cell": {"a": 4.592, "c": 8.012}, "sites": [["Mg", "4a", 0, 0, 0], ["Si", "4b", 0, 0, 0.5], ["N", "8d", 0.3126, 0.25, 0.125]], "relaxed_in": "r²SCAN", "starting_structure": "a calculated one from the Materials Project"}, "values": {"band_gap_eV": 5.52, "gap_type": "indirect", "valence_top_at": "near k = (0.32, 0.02, 1)", "conduction_bottom_at": "Γ", "least_direct_gap_eV": 5.75, "least_direct_gap_at": "Γ", "numerical_error_eV": 0.07, "quasiparticle_weight_at_valence_top": 0.79, "quasiparticle_weight_at_conduction_bottom": 0.85, "gap_between_the_same_states_in_r²SCAN_eV": 4.05, "gap_between_the_same_states_with_bare_exchange_eV": 11.9}, "measured": ["Measured on MgSiN2 (wurtzite-type superstructure, orthorhombic, Pna21): band gap 5.6 eV (powder, X-ray absorption and emission spectroscopy).", "Measured on MgSiN2 (Pna21): band gap 5.6 eV (X-ray emission and absorption).", "Measured on MgSiN2 (Pna21): smallest direct gap 6.35 eV (film, optical transmittance)."], "ground_state": {"method": "r²SCAN", "program": "dft", "energy_above_hull_meV_per_atom": 33, "band_gap_eV": 4.05, "magnetic_order": "none"}, "notes_on_the_results": {"notes": ["Those differ slightly, which adds to the error of any difference between the runs, and can by itself fail a check.", "On 64 k-points, with the screening and the empty bands cut off at 100 eV, G₀W₀'s gap is an unconverged 4.97 eV. Extrapolating the mesh, from 27 and 64 points, changes that by −0.01 eV. Extrapolating the basis, by runs with harder PAW files and cutoffs of up to 400 eV on a coarser mesh, and by a remainder that is fitted to higher cutoffs in small cells, changes it by +0.55 eV. An edge lies between the mesh's points, where the correction is interpolated. The numerical error is about ±0.07 eV, mostly from the basis.", "The remaining notes are on the crystal's structure and ground state.", "The crystal lies 33 meV per atom above another structure of this formula, one from the Materials Project in space group Pna2_1."]}, "run_times": {"this_property": ["G₀W₀@r²SCAN quasiparticle energies with their ground state, 3 runs (8 atoms, 216 bands, 100 eV screening cutoff): from 6 s (2×2×2 k-mesh) to 16 s (4×4×4 k-mesh) on 4 vCPUs (AMD EPYC), summing to 30 s.", "G₀W₀@r²SCAN quasiparticle energies with their ground state, 3 runs (8 atoms, 2×2×2 k-mesh): from 34 s (431 bands, 165 eV screening cutoff) to 7.5 min (1,559 bands, 400 eV screening cutoff) on 4 vCPUs (AMD EPYC), summing to 9.6 min.", "r²SCAN single point with band energies (8 atoms, 5×5×5 k-mesh, bands at 12 k-points): 8 s on 4 vCPUs (AMD EPYC).", "Together these used 41 vCPU-minutes."]}}